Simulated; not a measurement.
{"formula": "MgWRh2", "space_group": "P4/mmm", "property": "electric field gradients and quadrupole couplings", "method": {"name": "r²SCAN", "program": "dft", "known_error": "In our tests on 74 crystals, 83 quadrupole couplings of various elements lay typically 10% from the measured ones, and within 25% four times in five, though small ones can be far off."}, "notes": ["The gradients are for atoms at rest. Vzz is the tensor's principal value of largest size. A coupling is the size of eQVzz/h, for the isotope's tabulated quadrupole moment Q (Stone, IAEA, INDC(NDS)-0833, 2021).", "Spin–orbit coupling is left out, which can move the gradients at and beside W. In our tests it moved some heavy elements' by next to nothing, and Bi's in Bi₂Se₃ by over half.", "We haven't compared a gradient at W with measurement, so the known error doesn't cover it."], "caution": "Some of these results are doubtful; see the notes after them.", "values": {"sites": {"Mg": {"Vzz_1e21_V_per_m2": 0.11, "asymmetry": 0.0, "Vzz_axis": "along c", "isotope": "25Mg", "quadrupole_coupling_size_MHz": 0.551, "highest_NQR_line_MHz": 0.165}, "W": {"Vzz_1e21_V_per_m2": 2.27, "asymmetry": 0.0}, "Rh": {"Vzz_1e21_V_per_m2": 5.2, "asymmetry": 0.0}}}, "structure": {"cell": {"a": 2.869, "c": 7.168}, "sites": [["Mg", "1a", 0, 0, 0], ["W", "1b", 0, 0, 0.5], ["Rh", "2h", 0.5, 0.5, 0.2548]], "relaxed_in": "r²SCAN", "starting_structure": "a calculated one from the Alexandria database"}, "ground_state": {"method": "r²SCAN", "program": "dft", "energy_above_hull_meV_per_atom": 51, "magnetic_order": "none"}, "notes_on_the_results": {"notes": ["At W and Rh, a coarser mesh of k-points may change the gradient by up to a quarter, or by 0.04 × 10²¹ V/m² where it is small."]}, "run_times": {"this_property": ["r²SCAN single point with electric field gradients (4 atoms, 17,248 k-points): 17 s on 16 vCPUs (AMD EPYC).", "r²SCAN single point with electric field gradients (4 atoms, 6,272 k-points): 23 s on 4 vCPUs (AMD EPYC).", "Together these used 6.1 vCPU-minutes."]}}